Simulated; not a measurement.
{"formula": "CaPd2PtB", "space_group": "P4/mmm", "property": "plasma frequency and Fermi velocity", "method": {"name": "r²SCAN", "program": "The DFT code and BoltzTraP2 26.3.1", "known_error": "In our tests on 28 metals, its plasma frequencies missed the measured ones by 13% in the median and were mostly too high, most of all in the magnets Fe and FeSn, at 1.7 and 2.6 times the measured."}, "notes": ["BoltzTraP2 interpolated the bands from 245 irreducible k-points. The sums over the Fermi surface are at 300 K, without spin–orbit coupling. The plasma frequency is Drude's, unscreened. All electrons are taken to have one mean free path λ, which isn't calculated. Correlations that make electrons heavier are left out."], "structure": {"cell": {"a": 4.324, "c": 4.181}, "sites": [["Ca", "1a", 0, 0, 0], ["Pd", "2e", 0, 0.5, 0.5], ["Pt", "1c", 0.5, 0.5, 0], ["B", "1d", 0.5, 0.5, 0.5]], "relaxed_in": "r²SCAN", "starting_structure": "a calculated one from the Alexandria database"}, "values": {"plasma_frequency_eV": 4.57, "rms_fermi_velocity_1e5_m_per_s": 4.74, "resistivity_times_mean_free_path_1e-16_ohm_m2": 12.3, "lowest_plasma_frequency_eV": 4.38, "highest_plasma_frequency_eV": 4.94, "resistivity_times_mean_free_path_along_best_axis_1e-16_ohm_m2": 10.2, "resistivity_times_mean_free_path_along_worst_axis_1e-16_ohm_m2": 13.7}, "ground_state": {"method": "r²SCAN", "program": "dft", "energy_above_hull_meV_per_atom": 66, "magnetic_order": "none"}, "notes_on_the_results": {"notes": ["The plasma frequency is 4.38 eV in the ab plane and 4.94 along c, with a root mean square of 4.57. On their own k-mesh, these sums have 0.56 states per eV and atom at the Fermi level.", "The resistivity times λ is 13.7 × 10⁻¹⁶ Ω m² in the ab plane and 10.2 along c, with a harmonic mean of 12.3."]}, "run_times": {"this_property": ["r²SCAN single point with band energies, 3 runs (5 atoms, 588 k-points): from 8 s (bands at 100 k-points) to 13 s (bands at 320 k-points) on 4 vCPUs (Intel Xeon), summing to 33 s.", "BoltzTraP2, band interpolation and Boltzmann transport, 2 runs (5 atoms, 4 bands): 6 s (245 irreducible k-points) and 7 s (100 irreducible k-points) on 4 vCPUs (Intel Xeon).", "Together these used 3.1 vCPU-minutes."]}}